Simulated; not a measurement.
{"formula": "SrLa5Sn3", "space_group": "P6_3/mcm", "property": "Bader charges", "method": {"name": "r²SCAN, with Bader's analysis of the density", "program": "our DFT code", "known_error": "In our tests on over 100 crystals, our DFT code's and VASP's mean charges of an element differed by 0.01 e in the median, and by about 0.3 e at most, in perchlorates, where our DFT code's match a calculation with all the electrons."}, "notes": ["Sites are numbered by element in the order of the structure's list, and are given only where an element's atoms differ by 0.05 e or more.", "A Bader charge is not an oxidation state: in a salt it's usually smaller, and in an alloy it also counts how the atoms share the space.", "Our own script averages the atoms' charges, and gives any maximum of the density on a bond between two like atoms of a non-metal or metalloid to those atoms.", "Electrons between the atoms, as in an electride, count as an atom's unless the density has a maximum there.", "The values leave out spin–orbit coupling.", "The remaining notes are on the crystal's structure and ground state.", "r²SCAN can give a metal moments that are too large, or that the real one lacks, and can choose the wrong order."], "structure": {"cell": {"a": 9.868, "c": 7.027}, "sites": [["Sr", "2b", 0, 0, 0], ["La", "4d", "1/3", "2/3", 0], ["La", "6g", 0.3391, 0, 0.25], ["Sn", "6g", 0.6695, 0, 0.25]], "relaxed_in": "r²SCAN", "starting_structure": "a calculated one from the Alexandria database"}, "values": {"mean_charges_e": {"Sr": 1.16, "La": 0.95, "Sn": -1.97}, "charges_of_unlike_sites_e": {"La1": 0.76, "La2": 1.08}, "mean_basin_volumes_Å3": {"Sr": 22.3, "La": 28.1, "Sn": 44.5}}, "ground_state": {"method": "r²SCAN", "program": "our DFT code", "energy_above_hull_meV_per_atom": 25, "magnetic_order": "ferromagnetic"}, "run_times": {"this_property": ["Our DFT code, r²SCAN single point with Bader charges (18 atoms, 175 k-points, spin-polarised): 65 s on 16 vCPUs (AMD EPYC)."]}}